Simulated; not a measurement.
{"formula": "ScTe", "space_group": "P6_3/mmc", "property": "electron–phonon coupling and superconductivity", "method": {"name": "Harmonic phonons and their coupling to the electrons by linear response in PBEsol, with spin–orbit coupling, and then the isotropic Eliashberg equations, with an assumed μ* of 0.13, the conventional value (arXiv:cond-mat/9604124), which we take at the phonons' root mean square energy", "program": "dft", "known_error": "In our tests on 11 heavy superconductors it gave 0.4 to 3.4 times the measured transition temperatures, and typically 0.8 times."}, "notes": ["The mesh of phonons stands for a supercell 14 Å wide. The electrons' smearing of 0.4 eV, with which the phonons were calculated, can hide a weak charge-density wave. For the sums over the Fermi surface, the phonons and their coupling were interpolated onto a much denser mesh.", "A transition temperature of zero means that none was found down to 0.1 K.", "It's in PBEsol since we don't run r²SCAN's linear response with spin–orbit coupling.", "The remaining notes are on the crystal's structure and ground state.", "A real form can lie above another if it is made at high pressure or temperature. DFT can also misrank two forms, as r²SCAN puts rutile above anatase, and hcp Co above bcc."], "caution": "Some of these results are doubtful; see the notes after them.", "structure": {"cell": {"a": 4.132, "c": 13.735}, "sites": [["Sc", "4f", "1/3", "2/3", 0.6192], ["Te", "2a", 0, 0, 0], ["Te", "2c", "1/3", "2/3", 0.25]], "relaxed_in": "r²SCAN", "starting_structure": "a measured one from the Crystallography Open Database"}, "values": {"electron_phonon_coupling_lambda": 0.29, "lambda_by_the_element_that_moves": {"Sc": 0.15, "Te": 0.14}, "three_lowest_branches_share_of_lambda_percent": 28, "most_strongly_coupled_share_of_the_zone_that_gives_half_of_lambda_percent": 33, "superconducting_temperature_K": 0.0, "superconducting_temperature_at_other_mu_star_K": {"0.10": 0, "0.16": 0}, "superconducting_temperature_anisotropic_K": 0.0, "sommerfeld_coefficient_with_phonon_enhancement_mJ_per_K2_per_mol_of_formula_units": 3.5, "states_of_both_spins_at_fermi_level_per_eV_per_atom": 0.58, "plasma_energy_eV": 2.2, "root_mean_square_fermi_speed_1e6_m_per_s": 0.28, "coupling_weighted_logarithmic_mean_phonon_energy_meV": 13, "coupling_weighted_root_mean_square_phonon_energy_meV": 18, "lambda_times_mean_square_phonon_energy_meV2": 89, "phonon_energy_below_which_half_of_lambda_lies_meV": 14, "highest_phonon_energy_meV": 29}, "ground_state": {"method": "r²SCAN", "program": "dft", "energy_above_hull_meV_per_atom": 19, "magnetic_order": "none"}, "notes_on_the_results": {"notes": ["The values aren't for the structure given, but for the one to which it relaxes again in PBEsol without spin–orbit coupling, where its volume is 4.1% smaller.", "With an eighth of the points on the mesh for the Fermi surface, λ comes out within 1%. The full mesh's density of states is within 3% of the converged one. There were 2 runs, in which the phonons' mesh, the k-points and the Fermi surface's mesh stood for supercells of the following widths. At 12, 37 and 98 Å, the softest phonons depended much on their interpolation, and λ was 0.29. The run at 14, 27 and 109 Å gave this result. At q = (0, 0, 0.5) and q = (0.5, 0, 0.5) in the reciprocal axes of the cell that is given, where a distortion would double the primitive cell, the phonons are merely interpolated, so an instability there could be missed.", "The remaining notes are on the crystal's structure and ground state.", "The crystal lies 19 meV per atom above another structure of this formula, one from the Materials Project in space group P6_3/mmc too but with its atoms arranged differently."]}, "run_times": {"this_property": ["PBEsol single point, 2 runs (8 atoms): 5 s (72 k-points) and 10 s (576 k-points) on 4 vCPUs (AMD EPYC).", "PBEsol relaxation (8 atoms, 243 k-points, 5 steps): 12 s on 4 vCPUs (AMD EPYC).", "PBEsol+SOC DFPT electron–phonon coupling with its ground state, Boltzmann resistivity and Eliashberg equations, 2 runs (8 atoms): 33 min (128 k-points, 16-point q-mesh, 8,192-point fine k- and q-mesh) and 66 min (243 k-points, 9-point q-mesh, 4,608-point fine k- and q-mesh) on 60 vCPUs (Intel Xeon).", "Together these used 100 vCPU-hours."]}}